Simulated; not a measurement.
{"formula": "Rh3Sn7", "space_group": "Im-3m", "property": "relaxed structure and formation energy", "method": {"name": "r²SCAN", "program": "dft", "known_error": "On alloys and other crystals with few anions or none in our tests, it missed measured formation enthalpies by 0.05 eV per atom and volumes by 1.5% on average. Its competing phases and elements may have used any of our builds. Put on one zero, their energies agreed within 0.13 meV per atom in nine of ten, but about one magnetic run in fifty ended in another state."}, "notes": ["A learned potential took the relaxation's first steps, and DFT finished it. No distortion of lower symmetry was looked for, except any that an order of spins or orbitals brings, so the crystal may be unstable against one.", "The values with spin–orbit coupling rest on a further run, with no atom moved. All the others leave it out.", "The hull is built from a list of measured and predicted phases of these elements, in the same method. Most of those were relaxed by a learned potential and then loosely by DFT, which in a few left the potential's cell as it was.", "In our tests the cohesive energies of 22 transition metals missed by 0.4 eV per atom on average, and a compound carries its elements' errors in proportion.", "The states at the Fermi level are averaged over about 0.1 eV.", "A label such as Sn1 counts that element's sites, in the structure's order.", "The formation energy is relative to fcc Rh and grey Sn.", "Our list of phases has no other structure of this formula, so none was compared.", "r²SCAN puts grey tin, the reference for Sn, about 0.1 eV per atom too far below white tin, the metal (against the real difference in Mehl et al., arXiv:2010.07168). So a metal's formation energy can be about 0.1 eV too high for each Sn atom, as our fit to measured intermetallics also finds, with a wide scatter. That changes its energy above the hull only where elemental Sn is a competing phase."], "values": {"formation_energy_eV_per_atom": -0.337, "energy_above_hull_meV_per_atom": 30, "cohesive_energy_eV_per_atom": 4.25, "band_gap_eV": 0.0, "states_at_fermi_level_per_eV_per_atom": 0.37, "unenhanced_sommerfeld_coefficient_mJ_per_K2_per_mol_of_atoms": 0.87, "density_g_per_cm3": 9.07, "volume_Å3_per_atom": 20.86, "magnetic_order": "none", "formation_energy_with_spin_orbit_eV_per_atom": -0.331, "band_gap_with_spin_orbit_eV": 0.0, "states_at_fermi_level_with_spin_orbit_per_eV_per_atom": 0.38, "dimensions_of_bonding": 3, "is_polar": false, "nearest_neighbours_Å": {"Rh–Sn": 2.76}, "neighbours": {"Rh": "8 Sn (4 at 2.76 and 4 at 2.78 Å) and 1 Rh at 2.95 Å", "Sn1": "4 Rh at 2.78 Å and 4 Sn at 3.33 Å", "Sn2": "3 Rh at 2.76 Å and 4 Sn (1 at 2.80 and 3 at 3.09 Å)"}, "lowest_mixture_of_other_formulas": [{"formula": "RhSn2", "space_group": "Fm-3m", "share_of_atoms": 0.9, "formation_energy_eV_per_atom": -0.407, "structure_is_by_analogy": true}, {"formula": "Sn", "share_of_atoms": 0.1}], "energy_above_that_mixture_meV_per_atom": 30}, "structure": {"cell": {"a": 9.415}, "sites": [["Rh", "12e", 0.3435, 0, 0], ["Sn", "12d", 0.25, 0, 0.5], ["Sn", "16f", 0.164, 0.164, 0.164]], "relaxed_in": "r²SCAN", "before_relaxation": {"source": "a calculated one from the Open Quantum Materials Database", "space_group": "Im-3m", "cell": {"a": 9.511}, "sites": [["Rh", "12e", 0.3432, 0, 0], ["Sn", "12d", 0.25, 0, 0.5], ["Sn", "16f", 0.164, 0.164, 0.164]]}}, "notes_on_the_results": {"notes": ["The relaxed crystal is itself among the listed phases, one built by analogy.", "No lower state came from starting with parallel spins."]}, "run_times": {"relaxation_and_ground_state": ["The learned potential PET-MAD, first guess at the structure, which DFT may not use (20 atoms): 10 s on 4 vCPUs (Intel Xeon).", "r²SCAN single point, 5 runs (20 atoms): from 16 s (6×6×6 k-mesh) to 28 s (3×3×3 k-mesh, spin-polarised) on 4 vCPUs, summing to 97 s.", "r²SCAN relaxation (20 atoms, 5×5×5 k-mesh, 4 steps): 8 s on 16 vCPUs (AMD EPYC).", "r²SCAN single point with band energies (20 atoms, 5×5×5 k-mesh, bands at 29 k-points): 12 s on 16 vCPUs (Intel Xeon).", "r²SCAN single point with density of states (20 atoms, 4×4×4 k-mesh, 8×8×8 k-mesh for the density of states): 8 s on 16 vCPUs (AMD EPYC).", "r²SCAN+SOC single point with density of states (20 atoms, 4×4×4 k-mesh, 8×8×8 k-mesh for the density of states): 27 s on 16 vCPUs (AMD EPYC).", "Together these used 22 vCPU-minutes."]}}